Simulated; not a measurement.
{"formula": "Ca3Be2TiSi2As6O20", "space_group": "P-3c1", "property": "elastic stiffness", "method": {"name": "r²SCAN, from the stresses under strains of about 1% with the atoms relaxed, at 0 K", "program": "dft", "known_error": "In our tests of r²SCAN on semiconductors and insulators without moments, the bulk modulus was typically 6% from the measured one (167 crystals), and the shear modulus 4%, mostly too high (57)."}, "notes": ["The constants are the independent ones, in Voigt's notation, with x along a and y in the plane of a and b.", "The first three moduli are a polycrystal's, as Hill's means of Reuss's and Voigt's bounds, and they give the sound speeds and the Debye temperature. The hydrostatic bulk modulus is a single crystal's, in the limit of zero pressure. The minimum conductivity is Cahill's estimate of what vibrations alone would carry in the same solid fully disordered, at high temperature, and isn't the crystal's.", "An elastically stable crystal can still have unstable vibrations.", "The remaining notes are on the crystal's structure and ground state.", "The gap in r²SCAN is typically 20 to 30% too narrow, by our tests."], "structure": {"cell": {"a": 8.323, "c": 15.299}, "sites": [["Ca", "6f", 0.407, 0, 0.25], ["Be", "4d", "1/3", "2/3", 0.1314], ["Ti", "2a", 0, 0, 0.25], ["Si", "4d", "1/3", "2/3", 0.4269], ["As", "12g", 0.0186, 0.297, 0.6041], ["O", "4d", "1/3", "2/3", 0.0295], ["O", "12g", 0.1082, 0.2217, 0.3241], ["O", "12g", 0.1287, 0.5315, 0.8831], ["O", "12g", 0.1844, 0.4638, 0.6751]], "relaxed_in": "r²SCAN", "starting_structure": "a calculated one from the Materials Project"}, "values": {"bulk_modulus_GPa": 66.0, "shear_modulus_GPa": 39.3, "young_modulus_GPa": 98.5, "poisson_ratio": 0.25, "elastically_stable": true, "elastic_constants_GPa": {"C11": 139, "C12": 25.3, "C13": 41.8, "C33": 101, "C44": 29.8, "C14": 3.6}, "density_g_per_cm3": 3.66, "hydrostatic_bulk_modulus_GPa": 65.8, "bulk_modulus_bounds_GPa": [65.8, 66.2], "shear_modulus_bounds_GPa": [37.5, 41.2], "universal_anisotropy_index": 0.51, "bulk_over_shear_modulus": 1.68, "young_moduli_along_x_y_z_GPa": [120, 120, 79.9], "linear_compressibilities_along_x_y_z_per_TPa": [4.54, 4.54, 6.13], "longitudinal_sound_speed_km_per_s": 5.69, "transverse_sound_speed_km_per_s": 3.28, "mean_sound_speed_km_per_s": 3.64, "debye_temperature_K": 455, "minimum_lattice_thermal_conductivity_W_per_m_K": 1.2}, "ground_state": {"method": "r²SCAN", "program": "dft", "energy_above_hull_meV_per_atom": 0, "magnetic_order": "none"}, "run_times": {"this_property": ["r²SCAN relaxation in a fixed cell for the elastic constants, 5 runs (68 atoms, 36 k-points): from 44 s (5 steps) to 3.2 min (6 steps) on 16 vCPUs, summing to 9.3 min."]}}